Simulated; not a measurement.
{"fragment": "HfCp(NH)Cl", "formula": "HfC5H6NCl", "abbreviations": {"Cp": "cyclopentadienyl, C5H5"}, "face": "HfN(100)", "about": "Part of a network of reactions for the thermal atomic layer deposition of HfN on itself. The slab was cut from the crystal at rev-vdW-DF2's lattice (a = 4.529 Å), and is 6.9 Å thick, with its lowest 50% of atoms held and Hf and N outermost. In rev-vdW-DF2 it had the lowest surface energy of 6 endings with the film's own formula, of 6 low-index faces that aren't polar, each in its smallest cell. In rev-vdW-DF2's tests of this slab with Cl, CO and an adatom, a finer k-mesh than the energies' moved an energy of adsorption by up to 0.02 eV (1.1%), a wider cell (where the site was the same) by 0.01 eV (0.6%), and more held layers by 0.07 eV (3.0%), where the percentages are of those energies' mean size. Its low work function can bring the program's warning of density in the vacuum, but 7.5 Å more vacuum moved the energies of NH₃, NH₂ and Br by at most 0.001 eV (0.1% of their binding). Vibrations are taken on a rigid slab, so by the reduced mass the stretch of a bond to one of its N, other than H's, can be a quarter or more too low.", "method": "Plane-wave PAW DFT. rev-vdW-DF2 made the structures and vibrations, from starts that learned potentials proposed, and r²SCAN+rVV10, optB88-vdW and RPBE are single points on those structures. optB88-vdW is close kin to rev-vdW-DF2, so their agreement shows little, and RPBE has no dispersion, so it binds large fragments too weakly. A star marks what is adsorbed. Each fragment is alone in its cell on a clean face, where a film that grows is crowded and rough. Energies are electronic, with no zero-point energy unless they say so. The slab is Hf40N40, with its lowest 40 atoms held, in a cell of 1.03 nm² by 25 Å, with a dipole correction. Its k-mesh is 2×2 shifted for structures and 3×3 for energies, which are extrapolated from a Gaussian smearing of 0.2 eV. Each energy had a search for lower electronic states. rev-vdW-DF2's also tested for a magnet, and the other methods have spin only where it found one. Free molecules and solids were relaxed in rev-vdW-DF2 too, in cells and meshes of their own, and each method has one cutoff for them and the slab. Atoms count as bonded within 1.22 times the sum of their covalent radii plus 0.1 Å, and hollows of different stacking aren't told apart. Wavenumbers are with the slab held still, so by the reduced mass the stretch of a bond to one of its atoms is too low, by up to about half where that atom is much the lighter.", "search": "The learned potential PET-MAD relaxed 112 starts, which were made by docking it at random sites. It then tried 96 changes to the lowest. Another learned potential relaxed 144 more starts. DFT relaxed 3 of the proposed structures.", "known_errors": ["Against 9 binding energies of H, O and small molecules on Ru, Rh and Ir, derived from measurements, the mean absolute error was 0.33 eV (29% of the mean size) in rev-vdW-DF2, 0.49 (43%) in r²SCAN+rVV10, 0.33 (29%) in optB88-vdW and 0.29 (25%) in RPBE. In rev-vdW-DF2, all of them were too strong. RPBE's error is mostly that of NH₃ and two alkanes, which it binds too weakly or not at all. In rev-vdW-DF2, 7 differences between them of over 0.2 eV (0.61 on average) were 25% off, and 100% had the right sign. So rev-vdW-DF2 missed our pass mark (0.2 eV and 25%, with differences under 50% off and 85% right in sign). Trends between faces are barely tested. No measured case had a halogen, a precursor or a large ligand, or was on Mo or a compound.", "In all 26 whole reactions that were checked against tabulated enthalpies (of metal halides, carbonyls and RuO₄), all four methods put the way from the gaseous precursor to the film too far uphill, by a mean 1.6 to 1.9 eV a molecule (47% to 57% of the mean size). Their spread doesn't show this error, and how it's shared among the steps is unknown.", "A random 75 early fragments were searched again, about three times as hard and from another seed. In rev-vdW-DF2 that found a state over 0.1 eV lower (3% of a mean formation energy) in 6 of them, by at most 0.8 eV. The larger ones among them had had about 50 to 65 starts on PET-MAD, where later ones have 112."], "first_starts_that_became_something_else_on_PET-MAD": {"HfH(cyclo[CCHCHCHCH])(NH)Cl*": 2, "Hf([CH]1[CH][CH]2[CH][NH]2[CH]1)Cl*": 1, "Hf([CH]1[CH][NH]2[CH][CH][CH]12)Cl*": 1}, "formation_energy_eV": {"reaction": "Hf(solid) + 5 CH4(g) + HCl(g) + NH3(g) → HfCp(NH)Cl* + 9 H2(g)", "rev-vdW-DF2": 0.24, "r²SCAN+rVV10": 0.36, "optB88-vdW": -0.13, "RPBE": 2.47, "range": "2.60 eV, 325% of their mean size (0.49 eV without RPBE)", "signs": "differ"}, "in_rev-vdW-DF2": {"bonded": "Hf to 4 Hf and 1 N; Cl to 1 Hf; N to 1 Hf", "bonds_to_the_slab_Å": {"Hf1–N(s)": [2.21], "Hf1–Hf(s)": [3.08, 3.23, 3.29, 3.37], "Cl12–Hf(s)": [2.62], "N13–Hf(s)": [2.09]}, "own_bonds_Å": {"Hf1–C2": 2.53, "Hf1–C4": 2.53, "C2–C4": 1.43, "Hf1–C6": 2.5, "C4–C6": 1.42, "Hf1–C8": 2.44, "C6–C8": 1.44, "Hf1–C10": 2.48, "C2–C10": 1.42, "C8–C10": 1.43, "Hf1–Cl12": 2.52, "Hf1–N13": 2.01}, "bader_charge_e": -0.64, "bader_charges_e": {"Hf1": 1.84, "C2": -0.14, "C4": -0.14, "C6": -0.18, "C8": -0.27, "C10": -0.13, "Cl12": -0.73, "N13": -1.42}, "work_function_eV": {"clean": 2.87, "with_it": 3.02}, "d_band_centre_of_the_bonded_atoms_when_clean_eV": 1.44, "largest_move_of_a_slab_atom_Å": 0.23, "wavenumbers_cm-1": "48 63 67 79 85 97 135 187 220 263 266 285 293 441 492 589 595 599 657 736 762 767 815 826 854 866 969 985 1037 1049 1097 1229 1320 1352 1401 1414 3010 3117 3128 3139 3149 3437", "structure_Å": "Hf1 0.00 0.00 2.24; C2 -0.49 -0.66 4.63; H3 0.24 -0.44 5.40; C4 -1.55 0.21 4.22; H5 -1.76 1.19 4.64; C6 -2.27 -0.42 3.18; H7 -3.17 -0.05 2.70; C8 -1.63 -1.68 2.90; H9 -2.06 -2.50 2.31; C10 -0.55 -1.82 3.83; H11 0.13 -2.67 3.88; Cl12 0.81 2.37 2.58; N13 1.81 -0.88 2.17; H14 2.30 -1.39 2.90; Hf(s) 2.00 -0.92 0.09; Hf(s) -1.11 -1.95 -0.08; Hf(s) 0.96 2.18 -0.03; Hf(s) -2.14 1.15 -0.10; N(s) -0.05 0.12 0.03"}, "run_times": ["a search for a fragment's poses with the learned potential PET-MAD (94 atoms): 802 s on 16 vCPUs (Intel Xeon).", "relaxations with a learned potential, and not DFT (94 atoms): 27 s on one shared H100.", "rev-vdW-DF2 relaxation of a slab, 4 runs (80 to 94 atoms): 41 to 1,175 s each on 16 vCPUs (AMD EPYC, Intel Xeon).", "rev-vdW-DF2 single point on a slab, with a search for lower electronic states, 3 runs (80 to 94 atoms): 50 to 641 s each on 16 vCPUs (AMD EPYC, Intel Xeon).", "r²SCAN+rVV10 single point on a slab, with a search for lower electronic states, 2 runs (80 to 94 atoms): 185 to 346 s each on 16 vCPUs (AMD EPYC).", "optB88-vdW single point on a slab, with a search for lower electronic states, 2 runs (80 to 94 atoms): 68 to 91 s each on 16 vCPUs (AMD EPYC).", "RPBE single point on a slab, with a search for lower electronic states, 2 runs (80 to 94 atoms): 60 to 196 s each on 16 vCPUs (AMD EPYC, Intel Xeon).", "rev-vdW-DF2 force constants of an adsorbate by finite differences in the DFT code, 3 runs (94 atoms): 670 to 823 s each on 16 vCPUs (AMD EPYC)."]}